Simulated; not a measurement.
{"formula": "RbTlAl2Br8", "space_group": "R-3", "property": "orbital make-up of the electronic states", "method": {"name": "r²SCAN+rVV10, with Löwdin's projections of the states", "program": "our DFT code", "known_error": "In our tests on 61 crystals, our DFT code and VASP agreed within 0.05 eV on a centre and 1 point on a share nine times in ten, but another choice of orbitals often changes a share by 10 to 60% of itself, and typically moves a centre by 0.1 eV, or by 0.3 for an early metal's d and 0.7 for a metal's p."}, "notes": ["Our DFT code projects the states on free atoms' orbitals, made orthogonal by Löwdin's method, and our own script averages over energy, so counts and shares are approximate.", "A shell's centre is the mean energy of the middle 80% of its filled states, over all its element's atoms, and its marks are the means around their 10% and 90% points. Its count includes its share of the bonds, so a formally empty shell has one too.", "Energies are from the valence-band top, and states are counted down to −17 eV. A shell may have gaps between its marks, so its centre is a mean and needn't be a level. Weight in a distant band can pull a mark far out, and the centre too.", "The shares of the highest filled and the lowest empty state are means over any states that are degenerate with them. Those within 0.3 eV can differ, since a flatter band nearby can outweigh that state.", "The rest of the states lies in shells that aren't named, such as most elements' outer s, or in no orbital, as between the atoms. Most metals' empty p shells aren't projected on, so their neighbours' counts and shares take in part of that weight.", "These states are calculated without spin–orbit coupling, which would split Br 4p, Rb 4p and Tl 6p.", "The remaining notes are on the crystal's structure and ground state.", "Without spin–orbit coupling, the gap in r²SCAN+rVV10 of a halide of Tl or Pb is typically about 10% too narrow.", "With spin–orbit coupling a gap in r²SCAN+rVV10 is usually too narrow, so it needn't be nearer the real one than the gap without."], "values": {"filled_shells": {"Rb 4p": {"electrons_per_atom": 6.0, "centre_eV": -9.34, "lower_mark_eV": -9.4, "upper_mark_eV": -9.3}, "Tl 6s": {"electrons_per_atom": 2.0, "centre_eV": -3.08, "lower_mark_eV": -4.4, "upper_mark_eV": -0.1}, "Tl 6p": {"electrons_per_atom": 0.7, "centre_eV": null, "lower_mark_eV": null, "upper_mark_eV": -1.0}, "Al 3p": {"electrons_per_atom": 1.6, "centre_eV": null, "lower_mark_eV": null, "upper_mark_eV": -1.9}, "Br 4p": {"electrons_per_atom": 5.4, "centre_eV": -1.47, "lower_mark_eV": -3.4, "upper_mark_eV": -0.4}}, "shares_within_0.3_eV_of_the_valence_band_top_percent": {"Br 4p": 83, "Tl 6s": 15, "Al 3p": 1, "the rest": 1}, "shares_within_0.3_eV_of_the_conduction_band_bottom_percent": {"Tl 6p": 59, "Br 4p": 10, "Al 3p": 1, "the rest": 31}, "shares_of_the_highest_filled_state_percent": {"Br 4p": 80, "Tl 6s": 18, "the rest": 2}, "shares_of_the_lowest_empty_state_percent": {"Tl 6p": 58, "Br 4p": 9, "the rest": 33}}, "structure": {"cell": {"a": 7.024, "c": 28.645}, "sites": [["Rb", "3a", 0, 0, 0], ["Tl", "3b", 0, 0, 0.5], ["Al", "6c", 0, 0, 0.2581], ["Br", "6c", 0, 0, 0.3384], ["Br", "18f", -0.0038, 0.394, 0.4357]], "relaxed_in": "r²SCAN+rVV10", "starting_structure": "a calculated one from the Alexandria database"}, "ground_state": {"method": "r²SCAN+rVV10", "program": "our DFT code", "energy_above_hull_meV_per_atom": 8, "magnetic_order": "none"}, "notes_on_the_results": {"notes": ["Part of Tl 6p lies far down, among the s bands, which pull its lower mark down to −14.0 eV, and can pull its centre too, which comes out at −3.68 eV, so neither is given as a value.", "Part of Al 3p lies far down, among the s bands, which pull its lower mark down to −13.8 eV, and can pull its centre too, which comes out at −6.37 eV, so neither is given as a value.", "The highest energy at which Rb 4p holds most of the states is −9.28 eV, and the next band begins 4.35 eV above that."]}, "run_times": {"this_property": ["Our DFT code, r²SCAN+rVV10 single point with density of states (12 atoms, 5×5×5 k-mesh, 10×10×10 k-mesh for the density of states): 58 s on 16 vCPUs (Intel Xeon)."]}}